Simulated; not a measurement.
{"formula": "YPt2Zn3", "space_group": "Immm", "property": "relaxed structure and formation energy", "method": {"name": "r²SCAN", "program": "our DFT code", "known_error": "On alloys and other crystals with few anions or none in our tests, it missed measured formation enthalpies by 0.05 eV per atom and volumes by 1.5% on average. Its competing phases and elements may have used any of our builds. Put on one zero, their energies agreed within 0.13 meV per atom in nine of ten, but about one magnetic run in fifty ended in another state."}, "notes": ["A learned potential took the relaxation's first steps, and DFT finished it. No distortion of lower symmetry was looked for, except any that an order of spins or orbitals brings, so the crystal may be unstable against one.", "The values with spin–orbit coupling rest on a further run, with no atom moved. All the others leave it out. In our tests on six compounds, our DFT code and VASP differed by 0.01 eV per atom on average in the coupling's effect on the formation energy.", "The hull is built from a list of measured and predicted phases of these elements, in the same method. Most of those were relaxed by a learned potential and then loosely by DFT, which in a few left the potential's cell as it was.", "In our tests the cohesive energies of 22 transition metals missed by 0.4 eV per atom on average, and a compound carries its elements' errors in proportion.", "The states at the Fermi level are averaged over about 0.1 eV.", "A label such as Pt1 counts that element's sites, in the structure's order.", "The formation energy is relative to hcp Y (ferromagnetic in r²SCAN, unlike the real metal; the moments lower that metal by about 40 meV per Y atom), fcc Pt and hcp Zn."], "caution": "Some of these results are doubtful; see the notes after them.", "structure": {"cell": {"a": 3.811, "b": 8.515, "c": 13.131}, "sites": [["Y", "4i", 0, 0, 0.363], ["Pt", "4g", 0, 0.3383, 0], ["Pt", "4j", 0.5, 0, 0.1871], ["Zn", "4h", 0, 0.3561, 0.5], ["Zn", "8l", 0, 0.2068, 0.1741]], "relaxed_in": "r²SCAN", "before_relaxation": {"source": "a calculated one from the Alexandria database", "space_group": "Immm", "cell": {"a": 3.855, "b": 8.611, "c": 13.222}, "sites": [["Y", "4i", 0, 0, 0.3635], ["Pt", "4g", 0, 0.3396, 0], ["Pt", "4j", 0.5, 0, 0.1885], ["Zn", "4h", 0, 0.3553, 0.5], ["Zn", "8l", 0, 0.2076, 0.1745]]}}, "values": {"formation_energy_eV_per_atom": -0.697, "energy_above_hull_meV_per_atom": 108, "cohesive_energy_eV_per_atom": 4.01, "band_gap_eV": 0.0, "states_at_fermi_level_per_eV_per_atom": 0.33, "unenhanced_sommerfeld_coefficient_mJ_per_K2_per_mol_of_atoms": 0.78, "density_g_per_cm3": 10.53, "volume_Å3_per_atom": 17.75, "magnetic_order": "none", "formation_energy_with_spin_orbit_eV_per_atom": -0.675, "band_gap_with_spin_orbit_eV": 0.0, "states_at_fermi_level_with_spin_orbit_per_eV_per_atom": 0.35, "dimensions_of_bonding": 3, "is_polar": false, "nearest_neighbours_Å": {"Zn–Zn": 2.45, "Pt–Zn": 2.52, "Y–Pt": 2.96}, "neighbours": {"Y": "6 Pt (4 at 2.96 and 2 at 2.99 Å), 8 Zn (2 at 3.04, 4 at 3.18 and 2 at 3.53 Å) and 1 Y at 3.60 Å", "Pt1": "4 Zn (2 at 2.52 and 2 at 2.55 Å), 1 Pt at 2.75 Å and 4 Y at 2.96 Å", "Pt2": "8 Zn (4 at 2.60, 2 at 2.75 and 2 at 3.09 Å) and 2 Y at 2.99 Å", "Zn1": "5 Zn (1 at 2.45 and 4 at 3.02 Å) and 4 Pt (2 at 2.52 and 2 at 2.75 Å)", "Zn2": "4 Pt (1 at 2.55, 2 at 2.60 and 1 at 3.09 Å), 4 Zn (2 at 2.85 and 2 at 3.02 Å) and 3 Y (1 at 3.04 and 2 at 3.18 Å)"}, "lowest_mixture_of_other_formulas": [{"formula": "YPt2Zn4", "space_group": "P4_2/mnm", "share_of_atoms": 0.7, "formation_energy_eV_per_atom": -0.72, "structure_is_from": "Alexandria"}, {"formula": "Y2Pt4Zn3", "space_group": "Cmce", "share_of_atoms": 0.3, "formation_energy_eV_per_atom": -0.977, "structure_is_from": "OQMD"}], "energy_above_that_mixture_meV_per_atom": 100}, "notes_on_the_results": {"notes": ["The crystal lies 108 meV per atom above another structure of this formula, one from OQMD in space group P6/mmm. That structure has a formation energy of −0.805 eV per atom and 17.0 Å³ per atom, and is listed with 6 atoms in its primitive cell. On its own mesh of k-points, that structure's gap is zero in r²SCAN.", "No lower state came from starting with parallel spins."]}, "run_times": {"relaxation_and_ground_state": ["The learned potential PET-MAD, first guess at the structure, which DFT may not use (12 atoms): 12 s on 4 vCPUs (AMD EPYC).", "Our DFT code, r²SCAN single point, 4 runs (12 atoms): from 20 s (144 k-points, light settings) to 39 s (144 k-points, spin-polarised, light settings) on 4 vCPUs (Intel Xeon), summing to 2.1 min.", "Our DFT code, r²SCAN single point (12 atoms, 432 k-points): 12 s on 16 vCPUs (Intel Xeon).", "Our DFT code, r²SCAN relaxation, 2 runs (12 atoms, 5 steps): 21 s (216 k-points) and 31 s (432 k-points) on 16 vCPUs (Intel Xeon).", "Our DFT code, r²SCAN single point with band energies (12 atoms, 225 k-points, bands at 193 k-points): 17 s on 16 vCPUs (Intel Xeon).", "Our DFT code, r²SCAN single point with density of states (12 atoms, 128 k-points, 1,024-point k-mesh for the density of states): 17 s on 16 vCPUs (Intel Xeon).", "Our DFT code, r²SCAN+SOC single point with density of states (12 atoms, 128 k-points, 1,024-point k-mesh for the density of states): 53 s on 16 vCPUs (Intel Xeon).", "Together these used 49 vCPU-minutes."]}}